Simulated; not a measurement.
{"formula": "Sc2CoPt", "space_group": "P4/mmm", "property": "magnetic moments under pressure", "method": {"name": "r²SCAN, from cells of slightly less and more volume with the shape and atoms relaxed, at 0 K", "program": "dft", "known_error": "In our tests of r²SCAN on three strongly magnetic metals, the net moment's fall with pressure was within 12% of the measured one in two of them, but three times too small in YFe₂, and in 29 crystals whose d ln m/d ln V was 1 or more, another meta-GGA found no magnetic order in half, and typically differed by a factor of two in the rest."}, "notes": ["The values leave out spin–orbit coupling.", "The remaining notes are on the crystal's structure and ground state.", "r²SCAN puts the magnetic metals Cr, Fe and Co too low in energy beside many of their compounds, so one that has been made can seem unstable, most of all where that element is among its competing phases.", "r²SCAN can give a metal moments that are too large, or that the real one lacks, and can choose the wrong order."], "values": {"log_moment_slope_with_log_volume": 1.56, "hydrostatic_bulk_modulus_GPa": 126}, "structure": {"cell": {"a": 3.235, "c": 6.373}, "sites": [["Sc", "2g", 0, 0, 0.2401], ["Co", "1c", 0.5, 0.5, 0], ["Pt", "1d", 0.5, 0.5, 0.5]], "relaxed_in": "r²SCAN", "starting_structure": "a calculated one from the Alexandria database"}, "ground_state": {"method": "r²SCAN", "program": "dft", "energy_above_hull_meV_per_atom": 9, "magnetic_order": "ferromagnetic"}, "notes_on_the_results": {"notes": ["With 2% less and more volume (steps of 0.02 in ln V), and the shape and atoms relaxed, in the same magnetic order, the pressure changes by +2.62 and −2.40 GPa, which is a bulk modulus of 126 GPa. Each 1% of volume changes a by 0.34% and c by 0.32%.", "The integral of the spin density's size, which is 0.58 μB per atom, changes by −3.11% when squeezed and by +3.12% when stretched, so d ln m/d ln V is 1.56. The net moment changes by +0.008 and −0.009 μB per formula unit.", "The remaining notes are on the crystal's structure and ground state.", "The crystal lies 9 meV per atom above another structure of this formula, one from the Materials Project in space group Fm-3m."]}, "run_times": {"this_property": ["r²SCAN relaxation in a fixed cell, 5 runs (4 atoms, 3,150 k-points, spin-polarised): from 9 s (1 step) to 19 s (3 steps) on 16 vCPUs (AMD EPYC), summing to 70 s."]}}